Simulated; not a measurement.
{"series": "Scattering at Ir(111), with one point defect in a cell", "what_changes": "the defect", "about": "These values are gathered from the members' own records, and the series may have further members that aren't given here. A pair of members is compared in the methods that have both. The methods disagree on it if two put it in opposite orders, each by more than any stated margin, and it's otherwise too close to tell if one is within that margin. Signs are counted likewise. A percentage is null where the mean size is within the margin. Agreement between methods doesn't show that they're right.", "quantities": [{"quantity": "drift_lost", "methods_and_checks": ["Plane-wave PAW DFT in the DFT code gave the probabilities with which the face reflects each Bloch state at the Fermi level of a half-infinite crystal into each other one. Boltzmann's equation then gave what that costs a current along the face, with the crystal's own band velocities and one mean free path for all states. Nothing is fitted. Structures were relaxed in r²SCAN (with rVV10 under a sheet), in cells about 1 nm wide, but for steps and ordered layers. A learned potential first relaxed any defects and roughness, and annealed or melted any cover that was laid at random, which may have ordered. All methods share those structures. Faces and their endings were chosen by their geometry, and not by their energies. drift_lost is 0 for a face that keeps every electron's velocity along it, and 1 for a diffuse one, and it passes 1 where electrons are turned back. One minus it is the specularity that gives a thick film the same resistivity under Fuchs' boundary condition on this crystal's own Fermi surface. That isn't the one that the free-electron formula would fit, nor the share that keeps its wavevector. The added resistivity times the thickness is for one such face on a film that is much thicker than the mean free path, and doesn't depend on that path. Both are means over the current's directions in the face, unless one is named. A point defect's cross-section is the rise in drift_lost over the flat bare face's, times the area for each defect. The atoms are frozen. Left out are roughness on scales beyond the cell, any conduction by surface states or by a covering layer itself, collisions while an electron lingers at the face, and a thin film's own quantised bands. This method missed its lab check. The main method differed from 14 measured rises in resistivity of thin single-crystal films, of 6 elemental metals, by a factor of 1.8 on average (all too low), with a guessed roughness or cover and the other face diffuse. In the one magnet it was over fourfold too low. It differed from 12 measured effects of covering or roughening a face by a factor of 2.0 on average, and on differences between one metal's covers did hardly better than predicting none. Nearly all of those measurements are from one laboratory. No compound has a firm check. Earlier calculations of scattering at faces missed too. For adsorbates in eight small cells, a cutoff of 570 eV, a thicker slab and a denser self-consistent mesh each moved drift_lost by at most 1.5%, four times the summed k-points by at most 3% (but one bare face's by 7%), and a deeper and finer relaxation by at most 6%. Cells 1.5 times as wide moved it by at most 3% for four rough faces and by +13% for an oxidised one, and raised four lone adsorbates' cross-sections by 0 to 23%. A smearing of 0.2 eV can itself change a face's reflections. Quantum wave packets, in tight-binding models fitted to DFT, were run on wide unrelaxed films 4 to 10 nm thick, with a lifetime of 15 fs. Their rise over the bulk's resistivity was the following multiple of this model's for the same finite film: 1.07 to 1.4 for rough Cu(111) and Cu(100), 1.4 to 1.6 for rough Rh(111), 1.6 to 2.4 for rough Mo(100), 0.8 to 0.9 for flat Cu(111), 1.2 to 1.3 for flat Rh(111), and 1.6 to 1.9 for flat Mo(100). On flat Cu(100) they gave a rise of 2 to 4%, where this model gives under 0.5%."], "members": [{"member": "flat and bare", "r²SCAN": 0.506, "PBEsol": 0.536, "LAK": 0.478, "PBEsol+SOC": 0.495}, {"member": "one adsorbed Al in the cell", "note": "It has one in each 102 Å².", "r²SCAN": 0.676, "PBEsol": 0.685, "LAK": 0.67, "PBEsol+SOC": 0.645}, {"member": "one adsorbed C in the cell", "note": "It has one in each 102 Å².", "r²SCAN": 0.697, "PBEsol": 0.709, "LAK": 0.689, "PBEsol+SOC": 0.675}, {"member": "one adsorbed Cl in the cell", "note": "It has one in each 102 Å².", "r²SCAN": 0.676, "PBEsol": 0.686, "LAK": 0.667, "PBEsol+SOC": 0.639}, {"member": "one adsorbed Co in the cell"}, {"member": "one adsorbed F in the cell", "note": "It has one in each 102 Å².", "r²SCAN": 0.601, "PBEsol": 0.627, "LAK": 0.578, "PBEsol+SOC": 0.59}, {"member": "one adsorbed H in the cell", "note": "It has one in each 102 Å².", "r²SCAN": 0.611, "PBEsol": 0.634, "LAK": 0.595, "PBEsol+SOC": 0.593}, {"member": "one adsorbed Ir in the cell", "note": "It has one in each 102 Å².", "r²SCAN": 0.731, "PBEsol": 0.739, "LAK": 0.726, "PBEsol+SOC": 0.719}, {"member": "one adsorbed N in the cell", "note": "It has one in each 102 Å².", "r²SCAN": 0.702, "PBEsol": 0.715, "LAK": 0.694, "PBEsol+SOC": 0.689}, {"member": "one adsorbed O in the cell", "note": "It has one in each 102 Å².", "r²SCAN": 0.705, "PBEsol": 0.716, "LAK": 0.7, "PBEsol+SOC": 0.67}, {"member": "one adsorbed Ru in the cell", "note": "It has one in each 102 Å².", "r²SCAN": 0.756, "PBEsol": 0.762, "LAK": 0.75, "PBEsol+SOC": 0.747}, {"member": "one adsorbed S in the cell", "note": "It has one in each 102 Å².", "r²SCAN": 0.717, "PBEsol": 0.728, "LAK": 0.709, "PBEsol+SOC": 0.68}, {"member": "one adsorbed Si in the cell", "note": "It has one in each 102 Å².", "r²SCAN": 0.684, "PBEsol": 0.697, "LAK": 0.676, "PBEsol+SOC": 0.664}, {"member": "one adsorbed Ta in the cell", "note": "It has one in each 102 Å².", "r²SCAN": 0.726, "PBEsol": 0.732, "LAK": 0.728, "PBEsol+SOC": 0.713}, {"member": "one adsorbed Ti in the cell", "note": "It has one in each 102 Å².", "r²SCAN": 0.697, "PBEsol": 0.705, "LAK": 0.699, "PBEsol+SOC": 0.686}, {"member": "one of its outermost Ir atoms missing from the cell", "note": "It has one in each 102 Å².", "r²SCAN": 0.691, "PBEsol": 0.703, "LAK": 0.686, "PBEsol+SOC": 0.699}]}]}